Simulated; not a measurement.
{"formula": "Ba4SrBi3O12", "space_group": "Im-3m", "property": "electric field gradients and quadrupole couplings", "method": {"name": "r²SCAN", "program": "dft", "known_error": "In our tests on 74 crystals, 83 quadrupole couplings of various elements lay typically 10% from the measured ones, and within 25% four times in five, though small ones can be far off."}, "notes": ["The gradients are for atoms at rest. Vzz is the tensor's principal value of largest size. A coupling is the size of eQVzz/h, for the isotope's tabulated quadrupole moment Q (Stone, IAEA, INDC(NDS)-0833, 2021, and for Bi arXiv:2503.19488). A site's number counts its element's sites in the structure's order. The gradients are calculated with harder PAW data than usual, which can change the gradients at elements other than Bi by about a tenth.", "Spin–orbit coupling is left out, which can move the gradients at and beside Bi. In our tests it moved some heavy elements' by next to nothing, and Bi's in Bi₂Se₃ by over half."], "caution": "Some of these results are doubtful; see the notes after them.", "structure": {"cell": {"a": 8.73}, "sites": [["Ba", "8c", 0.25, 0.25, 0.25], ["Sr", "2a", 0, 0, 0], ["Bi", "6b", 0, 0.5, 0.5], ["O", "12d", 0.25, 0, 0.5], ["O", "12e", 0.2664, 0, 0]], "relaxed_in": "r²SCAN", "starting_structure": "a calculated one from the Alexandria database"}, "values": {"sites": {"Ba": {"Vzz_1e21_V_per_m2": 1.56, "asymmetry": 0.0, "isotope": "137Ba", "quadrupole_coupling_size_MHz": 8.91, "highest_NQR_line_MHz": 4.45}, "Sr": {"Vzz_1e21_V_per_m2": 0.0}, "Bi": {"Vzz_1e21_V_per_m2": -49.4, "asymmetry": 0.0, "Vzz_axis": "along ⟨100⟩ (towards a neighbouring O)", "isotope": "209Bi", "quadrupole_coupling_size_MHz": 504, "highest_NQR_line_MHz": 84.1}, "O1": {"Vzz_1e21_V_per_m2": 11.9, "asymmetry": 0.0, "isotope": "17O", "quadrupole_coupling_size_MHz": 7.36, "highest_NQR_line_MHz": 2.21}, "O2": {"Vzz_1e21_V_per_m2": 9.47, "asymmetry": 0.0, "isotope": "17O", "quadrupole_coupling_size_MHz": 5.86, "highest_NQR_line_MHz": 1.76}}}, "ground_state": {"method": "r²SCAN", "program": "dft", "energy_above_hull_meV_per_atom": 35, "magnetic_order": "none"}, "notes_on_the_results": {"notes": ["Among the atoms of Bi, Vzz lies along 3 different directions.", "By Löwdin's projections, Bi's p orbital along the axis of Vzz holds 0.58 electrons, and the two across it 0.56 each on average. These counts move charge from anions to cations, so they compare only between sites with like neighbours, and to about 0.03 electron. In our tests an imbalance of under 0.2 electron followed the gradient poorly.", "At Ba, O1 and O2, a coarser mesh of k-points may change the gradient by up to a quarter, or by 0.04 × 10²¹ V/m² where it is small.", "The remaining notes are on the crystal's structure and ground state.", "The crystal lies 35 meV per atom above another structure of this formula, one built by analogy with a form of Ba₄PbBi₃O₁₂, in space group C2/m.", "The ground state's Fermi level lies about 1.1 eV above a gap of about 1.0 eV, with 1 electron between them for every 20 atoms.", "By the formula's charges, its Bi has a partly filled s shell, so in the real crystal those ions may split into two valences and open a gap. In our tests BaBiO₃, SrBiO₃ and BiO₂ were metals with one Bi site, but had gaps in lower forms with two."]}, "run_times": {"this_property": ["r²SCAN single point with electric field gradients (20 atoms, 9×9×9 k-mesh, 800 eV cutoff): 20 s on 16 vCPUs (AMD EPYC).", "r²SCAN single point with electric field gradients (20 atoms, 7×7×7 k-mesh, 800 eV cutoff): 44 s on 4 vCPUs (AMD EPYC).", "r²SCAN single point (20 atoms, 7×7×7 k-mesh): 21 s on 4 vCPUs (AMD EPYC).", "Together these used 9.7 vCPU-minutes."]}}